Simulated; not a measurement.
{"property": "migration barrier of a dopant or an impurity", "host": "Sc2O3", "host_structure": "bixbyite", "guest": "La", "defect": "interstitial La", "charge": 3, "unpaired_electrons": 0, "choice_of_charge": "Only this charge was tried. It needn't be the stable one at a given Fermi level.", "definition": "The highest point of the lowest path that was found on which the guest can travel without end in at least one direction, counted from the defect's lowest form (a form is a relaxed local minimum), at a fixed charge and spin. As for diffusion in equilibrium, the path needn't pass through that form, though a guest that starts there has to get out of it first. The guest may take a host atom's site while that atom stays beside it (within 3.3 Å for the lowest form, unless the path has a lower one, and about 4.7 Å on the way, or 0.3 Å more in the larger cell). It leaves out the energy to form the defect, and any trapping at others.", "method": "Plane-wave PAW DFT in our DFT code, on the host's r²SCAN lattice, with the supercell fixed and all atoms free. Forms were relaxed from many starts and joined by climbing-image elastic bands, in r²SCAN at 420 eV, in 80 sites with one mean-value k-point. The search then went on from its low forms and hops in 320 sites with the Γ point. In all it took 158 relaxations and 121 bands in r²SCAN. r²SCAN's barrier is from single points on the deciding structures, at 520 eV with one mean-value k-point. HSE06's adds to each of those the change from r²SCAN to HSE06 in the 80-site cell, where both relaxed the forms and the bands. HSE06 had no search of its own. The barrier has no spin polarisation. Single points at 420 eV, with the searches' k-points, then tested the lowest form and the highest saddle against r²SCAN's triplet and, if that lay under 2.5 eV above, against a start with opposite spins. Warnings about magnetism can come from those. A charged cell has a uniform background, and no correction, which would nearly cancel in a barrier. There is no zero-point, thermal, spin–orbit or added dispersion term.", "known_errors": "Against measured barriers of interstitials, r²SCAN missed 13 in covalent semiconductors, mostly silicon, by 0.11 eV on average (at worst 0.75 too low); 5 of H, Li and He in TiO₂, SnO₂ and In₂O₃ by 0.42 eV on average (at worst 1.15 too low); and 10 loosely measured ones, most in nitrides, by 0.43 eV on average (at worst 1.15 too low). HSE06 did about as well. None was of a halogen or in HfO₂, ZrO₂ or Al₂O₃, and a measured barrier can include trapping or be along a harder direction. The search can miss a lower form or path. A second one, with other random starts and twice the effort, moved 3 of 97 barriers by over 0.1 eV. VASP, on the same structures, came within 0.02 eV of 18 r²SCAN barriers of closed-shell defects in hosts with a gap, on average, and 0.11 at worst.", "migration_barrier_eV": {"r2SCAN": 2.77, "HSE06": 2.73}, "r2SCAN_barrier_is_for_travel": "in all three dimensions", "directions": {"about": "These are r²SCAN's as relaxed, and those by extent count from form A. Directions and planes are in the conventional cell, and stand for their equivalents, which together may span more dimensions than one path does. All but the lowest had a lighter search, and so are upper bounds.", "r2SCAN_barriers_by_extent_of_travel_eV": {"in all three dimensions": 2.77}}, "path": {"about": "Structures and energies here are r²SCAN's as relaxed, before the final single points, and energies count from form A. A letter stands for all of a form's copies by symmetry, and a hop may be taken either way. Up to five of the lowest forms are listed, with those on the path. Other atoms than those named may lie well off their sites.", "forms": {"A": {"r2SCAN_energy_eV": 0.0, "is": "La between the sites, with a displaced Sc atom 3.0 Å from it. Nearest to the guest are 3 O at 2.25 Å and 6 O at 2.74 to 2.82 Å."}, "B": {"r2SCAN_energy_eV": 0.6, "is": "La on a site of Sc, with a displaced Sc atom 4.0 Å from it. Nearest to the guest are 6 O at 2.24 to 2.42 Å."}, "C": {"r2SCAN_energy_eV": 0.78, "is": "La on a site of Sc, with a displaced Sc atom 3.8 Å from it. Nearest to the guest are 6 O at 2.25 to 2.40 Å."}, "D": {"r2SCAN_energy_eV": 0.96, "is": "La on a site of Sc, with a displaced Sc atom 3.8 Å from it. Nearest to the guest are 6 O at 2.26 to 2.38 Å."}, "E": {"r2SCAN_energy_eV": 1.2, "is": "La 0.5 Å from a site of Sc, with a displaced Sc atom 2.8 Å from it. Nearest to the guest are 6 O at 2.18 to 2.61 Å."}, "F": {"r2SCAN_energy_eV": 1.55, "is": "La 0.8 Å from a site of Sc, with a displaced Sc atom 3.0 Å from it. Nearest to the guest are 6 O at 2.23 to 2.73 Å."}, "G": {"r2SCAN_energy_eV": 1.71, "is": "La 0.5 Å from a site of Sc, with a displaced Sc atom 2.9 Å from it. Nearest to the guest are 6 O at 2.21 to 2.56 Å."}, "H": {"r2SCAN_energy_eV": 1.95, "is": "La between the sites, with a displaced Sc atom 3.0 Å from it. Nearest to the guest are 3 O at 2.14 to 2.28 Å."}, "I": {"r2SCAN_energy_eV": 2.03, "is": "La 0.5 Å from a site of Sc, with a displaced Sc atom 2.7 Å from it. Nearest to the guest are 2 O at 2.13 Å and 4 O at 2.44 to 2.60 Å."}, "J": {"r2SCAN_energy_eV": 2.21, "is": "La between the sites. Nearest to the guest are 3 O at 2.27 Å, 3 O at 2.51 to 2.52 Å and 3 Sc at 2.71 to 2.72 Å."}, "K": {"r2SCAN_energy_eV": 2.27, "is": "La between the sites. Nearest to the guest are 2 O at 2.20 to 2.23 Å and 4 O at 2.43 to 2.69 Å."}}, "hops": [{"hop": 1, "between": ["A", "J"], "largest_moves": "La by 1.7 Å and Sc by 1.6 Å", "r2SCAN_energies_along_it_eV": [0.0, 0.61, 1.99, 2.56, 2.36, 2.21]}, {"hop": 2, "between": ["J", "K"], "largest_moves": "Sc by 1.2 Å and La by 0.5 Å", "r2SCAN_energies_along_it_eV": [2.21, 2.27, 2.54, 2.39, 2.27]}, {"hop": 3, "between": ["K", "G"], "largest_moves": "Sc by 1.3 Å and La by 1.2 Å", "r2SCAN_energies_along_it_eV": [2.27, 2.43, 2.69, 2.34, 1.91, 1.71]}, {"hop": 4, "between": ["G", "B"], "largest_moves": "Sc by 2.1 Å and La by 0.5 Å", "r2SCAN_energies_along_it_eV": [1.71, 2.05, 2.71, 2.04, 0.89, 0.6]}, {"hop": 5, "between": ["C", "B"], "largest_moves": "Sc by 2.4 Å and Sc by 2.3 Å", "r2SCAN_energies_along_it_eV": [0.78, 1.19, 2.2, 2.77, 2.66, 2.57, 2.19, 1.79, 1.09, 0.6], "is_the_highest": true}, {"hop": 6, "between": ["C", "D"], "largest_moves": "Sc by 1.1 Å", "r2SCAN_energies_along_it_eV": [0.78, 0.91, 1.0, 1.06, 0.96]}, {"hop": 7, "between": ["D", "H"], "largest_moves": "Sc by 2.1 Å, Sc by 1.4 Å and La by 1.2 Å", "r2SCAN_energies_along_it_eV": [0.96, 1.04, 1.05, 1.48, 2.23, 2.47, 2.43, 2.18, 1.95]}, {"hop": 8, "between": ["H", "I"], "largest_moves": "La by 1.0 Å", "r2SCAN_energies_along_it_eV": [1.95, 2.0, 2.05, 2.04, 2.03]}], "a_sequence_of_hops_that_repeats": [1, 2, 3, 4, 5, 6, 7, 8, 8, 7, 6, 5, 4, 3, 2, 1], "at_the_highest_saddle": "Nearest to the guest are 6 O at 2.25 to 2.44 Å.", "in_HSE06": "Its value is from another path than this one, which comes close in r²SCAN."}, "r2SCAN_as_relaxed_by_sites_in_the_supercell_eV": {"80": 2.81, "320": 2.77, "80, for the larger cell's form and saddle": 2.56}, "structures": {"about": "The cells are the host's r²SCAN ones. The atoms are those within 4.5 Å of the guest, in Å from it, as r²SCAN relaxed them. The saddle needn't lie beside the lowest form.", "space_group": "Ia-3 (206)", "conventional_cell_ang": [[9.835, 0.0, 0.0], [0.0, 9.835, 0.0], [0.0, 0.0, 9.835]], "supercell_ang": [[-9.835, 9.835, 9.835], [9.835, -9.835, 9.835], [9.835, 9.835, -9.835]], "lowest_form": ["La 0.00 0.00 0.00", "O -0.84 -1.00 -1.84", "O 1.84 -0.84 1.00", "O -1.00 1.84 0.84", "O -0.26 1.88 -1.97", "O 1.97 -0.26 -1.88", "O 1.88 1.97 0.26", "O -0.30 -0.62 2.73", "O -0.62 -2.73 0.30", "O -2.73 -0.30 0.62", "Sc 1.74 1.74 -1.74", "Sc 0.73 -2.33 1.95", "Sc -1.95 0.73 2.33", "Sc -2.33 -1.95 -0.73", "Sc -1.87 0.60 -2.82", "Sc 2.82 -1.87 -0.60", "Sc 0.60 2.82 1.87", "Sc 0.66 -1.50 -3.17", "Sc 3.17 0.66 1.50", "Sc -1.50 3.17 -0.66", "O 1.62 -2.95 -2.02", "O 2.02 1.62 2.95", "O -2.95 2.02 -1.62", "O -3.41 -0.65 -2.05", "O 2.05 -3.41 0.65", "O -0.65 2.05 3.41", "Sc 0.65 -4.25 -0.66", "Sc -4.25 0.66 -0.65", "Sc 0.66 0.65 4.25", "O -0.71 -0.26 -4.33", "O 4.33 -0.71 0.26", "O -0.26 4.33 0.71"], "highest_saddle": ["La 0.00 0.00 0.00", "O 1.58 1.16 1.12", "O 1.56 -1.30 -1.03", "O -0.89 1.61 -1.36", "O -1.29 1.22 1.55", "O -0.89 -1.69 1.44", "O -1.33 -1.36 -1.53", "Sc -2.20 2.47 0.01", "Sc 0.28 2.49 2.22", "Sc -2.19 -0.37 2.56", "Sc 0.41 -2.70 -2.10", "Sc -2.03 -2.82 0.26", "Sc -3.33 -0.89 -1.31", "O -3.44 -1.17 0.77", "Sc 2.79 -0.37 -2.43", "Sc -1.35 -0.51 -3.43", "Sc 0.26 2.50 -2.77", "Sc 2.80 2.49 0.10", "Sc 2.78 0.32 2.56", "Sc 2.83 -2.55 0.05", "O 1.37 3.36 -1.23", "O -3.63 1.00 -0.73", "Sc 0.30 -2.52 2.92", "O 1.35 -3.43 1.34", "O 3.66 1.14 -1.32", "O 1.18 -1.46 -3.60", "O -0.91 3.84 0.99", "O 3.67 -1.21 1.44", "O 1.86 1.17 -3.51", "O -0.82 -3.98 -0.92", "O 1.79 -1.20 3.59", "O 1.33 1.48 3.72", "O -0.91 -1.09 4.04", "O -0.71 1.18 -4.16", "O 1.78 3.77 1.44"]}, "warnings_in_any_run_including_those_set_aside": {"cutoff_below_recommended": "The cutoff of 420 eV is below the recommended 500 eV.", "changed_orbitals": "An atom's p, d or f electrons moved to other orbitals or atoms between two SCF runs.", "neb_end_point": "The last end point is at least 2.036 eV higher than another geometry on the same side of the energy maximum, so the barrier from this end point is underestimated.", "lost_moment": "An atom or the cell lost its initial magnetic moment."}, "run_times": ["a first look at one charge, with several r²SCAN relaxations side by side, in our DFT code (81 atoms): 97 s on 16 vCPUs (AMD EPYC).", "a stretch of the search, which is many r²SCAN relaxations and elastic bands, in our DFT code, 4 runs (81 to 321 atoms): 3,150 to 6,297 s each on 16 vCPUs (AMD EPYC).", "r²SCAN single point, in our DFT code, 2 runs (81 atoms): 19 to 20 s each on 16 vCPUs (AMD EPYC).", "r²SCAN single point, at the higher cutoff and on the finer mesh, in our DFT code, 6 runs (321 atoms): 139 to 191 s each on 16 vCPUs (AMD EPYC).", "relaxations in r²SCAN and then in HSE06, in our DFT code (81 atoms): 74 s on 16 vCPUs (AMD EPYC).", "elastic bands in r²SCAN and then in HSE06, with their ends' relaxations, in our DFT code, 5 runs (81 atoms): 283 to 447 s each on 16 vCPUs (AMD EPYC).", "HSE06 single point, in our DFT code (81 atoms): 44 s on 16 vCPUs (AMD EPYC).", "r²SCAN single points that test a closed shell against spin-polarised states, in our DFT code, 3 runs (81 to 321 atoms): 53 to 493 s each on 16 vCPUs (AMD EPYC)."]}